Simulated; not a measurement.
{"formula": "Rb2Ag2SeS", "space_group": "Amm2", "property": "effective masses", "method": {"name": "r²SCAN+rVV10 without spin–orbit coupling or phonons, as the bare bands' conductivity masses, averaged over each edge's carriers at 300 K", "program": "The DFT code and BoltzTraP2 26.3.1", "known_error": "In our tests against HSE06 with spin–orbit coupling, r²SCAN's mean masses were 8% off for the electrons of 12 semiconductors and 13% off for the holes of nine, which were mostly too light."}, "notes": ["A carrier's mass is the harmonic mean over directions.", "The distance to the next band is the least at one k-point, among the states within 0.1 eV of the edge.", "Coordinates of k are in the reciprocal axes of the conventional cell.", "The remaining notes are on the crystal's structure and ground state.", "r²SCAN+rVV10 puts Cu's and Ag's filled d levels too high, so such a compound's gap is typically 0.6 to 1.1 eV too narrow, and can close."], "values": {"electron_mass_mₑ": 0.52, "electron_masses_by_direction_mₑ": {"along a": 0.35, "along b": 0.66, "along c": 0.71}, "electron_density_of_states_mass_mₑ": 0.55, "effective_density_of_conduction_states_at_300_K_per_cm3": 1e+19, "conduction_bottom_at": "Γ", "distance_to_the_next_conduction_band_eV": 0.16, "hole_mass_mₑ": 1.4, "hole_masses_by_direction_mₑ": {"along b": 0.75, "along a": 1.4, "along c": 8.4}, "hole_density_of_states_mass_mₑ": 1.8, "effective_density_of_valence_states_at_300_K_per_cm3": 6.3e+19, "valence_top_at": "zone-boundary point k = (0, 0, 1)", "distance_to_the_next_valence_band_eV": 0.01}, "structure": {"cell": {"a": 5.421, "b": 4.765, "c": 15.48}, "sites": [["Rb", "2a", 0, 0, 0], ["Rb", "2b", 0.5, 0, 0.3105], ["Ag", "4c", 0.2509, 0, 0.6493], ["Se", "2a", 0, 0, 0.7834], ["S", "2b", 0.5, 0, 0.5229]], "relaxed_in": "r²SCAN+rVV10", "starting_structure": "a calculated one from the Open Quantum Materials Database"}, "ground_state": {"method": "r²SCAN+rVV10", "program": "dft", "energy_above_hull_meV_per_atom": 45, "magnetic_order": "none"}, "run_times": {"this_property": ["r²SCAN+rVV10 single point with band energies (6 atoms, 75 k-points, bands at 60 k-points): 14 s on 4 vCPUs (Intel Xeon).", "r²SCAN+rVV10 single point with band energies, 5 runs (6 atoms, 75 k-points): from 10 s (bands at 253 k-points) to 16 s (bands at 320 k-points) on 16 vCPUs (Intel Xeon), summing to 63 s.", "BoltzTraP2, band interpolation and Boltzmann transport (6 atoms, 4 bands, 734 irreducible k-points): 25 s on 4 vCPUs (AMD EPYC).", "Together these used 19 vCPU-minutes."]}}